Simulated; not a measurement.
{"formula": "Fe", "space_group": "Im-3m", "property": "optical response and colour of a metal", "method": {"name": "r²SCAN", "program": "dft", "known_error": "In our tests on 21 metals, its reflectance near 633 nm missed the measured one by 4 percentage points in the median, but by 19 to 28 in copper, TiN and AuAl₂, and in an earlier test by 38 in VN."}, "notes": ["The spectrum is that of independent particles, without local fields or spin–orbit coupling. The free electrons' damping isn't calculated, but taken as 0.1 eV. The transitions between bands are smeared by 0.1 eV, and their lifetimes, which would smooth peaks and dips, are left out.", "A reflectance is a flat surface's at normal incidence, and the colour is that of its mirror reflection in daylight. They and ε are means over polarisations. The film is free-standing and has that mean ε, and the sunlight is AM1.5G. The sphere is far smaller than the wavelength, and a value for a range is a mean over photon energy. The dip is the lowest clear local minimum from 390 to 750 nm, and its place is only rough.", "These are the figures of the magnetic order that is given, and can change much with that order. The plasma energy and colour can be far off if the moments are false.", "The lowest plasmon is taken as the first energy at which ε₁ rises through zero with an ε₂ under 2, or under 5 if that zero is sharp. The strongest peak of energy loss can lie far higher.", "The remaining notes are on the crystal's structure and ground state.", "r²SCAN can give a metal moments that are too large, or that the real one lacks, and can choose the wrong order."], "structure": {"cell": {"a": 2.866}, "sites": [["Fe", "2a", 0, 0, 0]], "relaxed_in": "r²SCAN", "starting_structure": "a measured one from the Crystallography Open Database"}, "values": {"unscreened_plasma_energy_of_free_electrons_eV": 6.99, "lowest_plasmon_eV": 6.95, "interband_onset_eV": null, "reflectance_percent": {"450 nm": 47, "550 nm": 51, "633 nm": 52, "650 nm": 52}, "permittivity_at_633_nm": {"ε1": -0.06, "ε2": 18}, "dip_in_reflectance": {"wavelength_nm": 410, "reflectance_percent": 45}, "interband_ε2": {"0.5 eV": 3.3, "0.75 eV": 6.4, "1 eV": 9.9, "1.25 eV": 12, "1.5 eV": 16, "2 eV": 17, "3 eV": 14, "5 eV": 5.8}, "plasmonic_quality_−ε1/ε2_at_633_nm": 0.0, "colour_CIELAB": {"L*": 77, "a*": 0, "b*": 3, "C*": 3}, "sunlight_absorbed_by_an_opaque_piece_percent": 40, "daylight_through_a_10_nm_film_percent": 26, "absorption_of_a_small_sphere_in_water_um2_per_um3": {"400 to 700 nm": 15, "700 to 1350 nm": 7.2}, "mean_interband_ε2_from_800_to_2500_nm": 9.8}, "measured": ["The measured plasma energy is 4.09 eV, by Drude fit to optical constants (Ordal et al., Applied Optics, 1985).", "Measured: plasma energy 4.1 eV.", "Measured: plasma energy 3.94 eV (from infrared Drude fit, optical)."], "ground_state": {"method": "r²SCAN", "program": "dft", "energy_above_hull_meV_per_atom": 0, "magnetic_order": "ferromagnetic"}, "notes_on_the_results": {"notes": ["The mean ε₁ first rises through zero at 2.01 eV, but with an ε₂ of 18 that is too damped to count as a plasmon. The lowest zero that is sharp, or has little loss, is the plasmon at 6.95 eV.", "Up to 8 eV, the mean ε₂ of the transitions between bands has local peaks of 18 at 1.8 eV, 20 at 3.7 eV and 6.1 at 7.6 eV. It is already over 1 at 0.3 eV, the lowest energy that is looked at, so no onset is given. A clear window, in which it stays under 1 just above the plasmon, is looked for only where the plasmon lies under 5 eV.", "The absorption of a small sphere of it in water has no strong, clear peak between 0.5 and 5 eV, but rises to 84 μm² per μm³ by 5 eV. The sphere's plasmon needs ε₁ near −3.5 and a small ε₂."]}, "run_times": {"this_property": ["r²SCAN single point with independent-particle optics (1 atom, 16,384 k-points, 10 empty bands, spin-polarised): 36 s on 4 vCPUs (AMD EPYC)."]}}